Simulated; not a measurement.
{"title": "the dangling bond of (*Si)₂(*SiF)Si• taking F from F₂, on Si(100)-(2×1), with one F on each dimer atom", "sort": "a dangling bond's halogenation", "process": "chemical etching, by neutral molecules or atoms in a vacuum, with no ions, light or solvent", "equation": "(*Si)₂(*SiF)Si• + F₂(g) → (*Si)₂(*SiF)SiF + F(g)", "notation": "A star marks an atom that is bound to the rest of the solid, a dot a dangling bond, and (g) one molecule or atom in the gas.", "surface": "Si(100)-(2×1), with one F on each dimer atom. On the reacting Si atom, F was taken off, which leaves a dangling bond.", "molecules": ["F₂, fluorine"], "series": [{"series": "A dangling bond takes a halogen from a molecule (the surface: Si(100)-(2×1), with one F on each dimer atom; the site: 1; the atom's end groups: none; the atom's bonds to the solid: 3)", "what_changes": "the etchant", "here": "F₂"}, {"series": "A dangling bond takes a halogen from a molecule (the etchant: F₂; the atom's end groups: none; the atom's bonds to the solid: 3)", "what_changes": "the surface and its site", "here": "Si(100)-(2×1), with one F on each dimer atom; site 1; (*Si)₂(*SiF)Si"}, {"series": "A dangling bond takes a halogen from a molecule (the etchant: X₂; the surface: Si(100)-(2×1), with one X on each dimer atom; the site: 1; the atom's end groups: none; the atom's bonds to the solid: 3)", "what_changes": "the halogen X", "here": "F"}], "method": {"slab": "The slab was cut from the bulk crystal, with 7 atomic layers and an H-capped back. The lowest 2 layers and their H are held. For this record DFT relaxed all but the 32 held atoms of the slab's 79 (Si₅₆H₁₆F₇), in a periodic cell of 10.87 by 10.87 Å at 90° (1.18 nm²) that is 27.5 Å high.", "dft": "Plane-wave PAW DFT, with a cutoff of 570 eV (around which the plane waves fade out), a 2×2 mesh of k-points shifted from Γ by 0.5 and 0.5 of a step, Gaussian smearing of 0.01 eV and a dipole correction. Each gas is one molecule in a box, at the same cutoff. Structures were converged on r²SCAN+rVV10's own forces, to 0.03 eV/Å unless a doubt says otherwise, by our optimiser, in which a learned potential only chooses the next point. Each energy is then a single point with a search for lower electronic states, magnetic ones included. The values in HSE06-D3(BJ), rev-vdW-DF2 and RPBE are such single points on r²SCAN+rVV10's structures, and not those methods' own minima or saddles. RPBE has no dispersion term, so can put a state that dispersion binds, as it does a large adsorbed molecule, far too high.", "search": "Paths were searched with the potential PET-MAD (PET-MAD-S 1.6, learned from r²SCAN without spin), with D3(BJ) added. From 1 choice of reacting atoms it relaxed 80 poses with the bonds half made, tried to climb from 16 of them to saddles, and drove the bonds from 10 other starts, and found 10 paths, repeats included. One of the lowest paths was then tried in DFT. A lower path, or another reaction altogether, may exist. Any barrier between the gas and the path's start wasn't searched for in DFT. Beside those counts, a second search from 40 new starts, with another learned potential, offered DFT no further path. The lowest product was also sought by a second search, from new starts.", "clusters": "A value “on a cluster” is the slab's in HSE06-D3(BJ), plus the named method's less HSE06-D3(BJ)'s on H15F2Si9, which is cut from each structure around the reacting atoms, with H on its 15 cut bonds. A gas is its own cluster. Those runs are the DFT code's, all-electron and scalar-relativistic, with the functionals in x2c-TZVPPall with added diffuse functions, and with no counterpoise correction. CCSD(T) is on restricted Hartree–Fock orbitals, with a frozen core and frozen natural orbitals, in x2c-TZVPPall, and MP2 adds the step to x2c-QZVPPall with diffuse functions, without extrapolating. Whatever the cluster leaves out, such as most of a molecule's binding by dispersion, stays the hybrid's. As a test of the cut, the change from r²SCAN+rVV10 to HSE06-D3(BJ) in the reaction energy differs by 0.04 eV between cluster and slab, or 1% of that value.", "zero_point_terms": "They are harmonic, from the vibrations of 6 atoms at and around the reacting bonds, with all the others held.", "warnings": "The optimiser's points go through the program's interface for dynamics, which can warn of a trajectory's energy whenever the search jumps to an unrelated structure. A real change of electronic state at a given structure shows against its single point, and is then listed as a doubt."}, "known_errors": ["For five abstractions of H from silanes and germane by H or Br atoms in the gas, whose measured activation energies are 0.03 to 0.22 eV, r²SCAN+rVV10 and HSE06-D3(BJ) gave no barrier, and CCSD(T) on r²SCAN+rVV10's paths was 67% too low, so all missed our mark.", "In a random 44 steps with a whole barrier, a harder search from another seed moved that by a mean 0.04 eV (3%), and lowered no highest saddle by over 0.05 eV, but in two it found only a barrier 0.3 or 0.5 eV (5 or 48%) higher. Of eight with a partial or stray path, it lowered one by 1.05 eV (75% of those barriers' mean). Of 11 with no barrier, it gave a saddle in one. ", "Energies are electronic ones, extrapolated to no smearing, with no zero-point, thermal or entropy terms and no spin–orbit coupling. They hold for this slab and coverage, and the slab's size wasn't varied for this case."], "doubts": ["Semilocal DFT spreads an unpaired electron too widely, which usually lowers a radical's barriers, and can remove them.", "Some of these results are doubtful; see the notes after them."], "reacting_bonds": {"mechanism_searched": "The reacting Si atom takes F from the molecule, whose rest leaves as a radical.", "site_and_mechanism": "directly", "bonds_to_form": ["Si49–F80"], "bonds_to_break": ["F80–F81"]}, "outcome": "No barrier was found along this path. DFT followed it downhill to the reacted state. It starts 0.06 eV below the reactants apart, with the gas's nearest atom 3.2 Å from one of the surface's. The step's largest rise is from the path's end to the products apart.", "values": [{"quantity": "barrier from the path's start to its end", "definition": "No saddle was found, in r²SCAN+rVV10. The other methods didn't test that.", "eV": {"r²SCAN+rVV10": 0.0}}, {"quantity": "largest rise, with further reactions", "definition": "Each method's own largest rise from one state to a later one, between the reactants and the products, among the states that it calculated. In r²SCAN+rVV10 it's from the path's end to the products apart. It isn't that of the equation as written, since other bonds have changed too (in the path's end, Si49–F81 formed, and Si48–Si49 parted).", "eV": {"r²SCAN+rVV10": 3.74, "CCSD(T) on a cluster": 3.53, "HSE06-D3(BJ)": 3.48, "rev-vdW-DF2": 3.83, "RPBE": 3.32, "ωB97M-V on a cluster": 3.59}, "agreement": "The slab's 3 methods with dispersion span 0.35 eV, or 9% of r²SCAN+rVV10's value.", "zero_point_term_to_add_eV": {"r²SCAN+rVV10": -0.06}}, {"quantity": "reaction energy", "definition": "The energy of the products apart less that of the reactants apart. It's negative where the step releases energy. The surface after was relaxed from this path's end, and may not be in its lowest form.", "eV": {"r²SCAN+rVV10": -4.04, "CCSD(T) on a cluster": -4.19, "HSE06-D3(BJ)": -4.05, "rev-vdW-DF2": -3.56, "RPBE": -3.53, "ωB97M-V on a cluster": -4.23}, "agreement": "The slab's 3 methods with dispersion agree on the sign, and span 0.49 eV, or 12% of r²SCAN+rVV10's value. RPBE, without dispersion, has the same sign as r²SCAN+rVV10.", "zero_point_term_to_add_eV": {"r²SCAN+rVV10": 0.01}}, {"quantity": "reaction energy before anything leaves, with further reactions", "definition": "The energy of the path's end less that of the reactants apart. It isn't that of the equation as written, since other bonds have changed too (in the path's end, Si49–F81 formed, and Si48–Si49 parted).", "eV": {"r²SCAN+rVV10": -7.78, "CCSD(T) on a cluster": -7.72, "HSE06-D3(BJ)": -7.53, "rev-vdW-DF2": -7.39, "RPBE": -6.85, "ωB97M-V on a cluster": -7.83}, "agreement": "The slab's 3 methods with dispersion agree on the sign, and span 0.39 eV, or 5% of r²SCAN+rVV10's value. RPBE, without dispersion, has the same sign as r²SCAN+rVV10.", "zero_point_term_to_add_eV": {"r²SCAN+rVV10": 0.07}}, {"quantity": "desorption energy of what leaves, with further reactions", "definition": "The energy of the products apart less that of the path's end. It includes the surface's relaxation afterwards, and no barrier to it was searched for. It isn't that of the equation as written, since other bonds have changed too (in the path's end, Si49–F81 formed, and Si48–Si49 parted).", "eV": {"r²SCAN+rVV10": 3.74, "CCSD(T) on a cluster": 3.53, "HSE06-D3(BJ)": 3.48, "rev-vdW-DF2": 3.83, "RPBE": 3.32, "ωB97M-V on a cluster": 3.59}, "agreement": "The slab's 3 methods with dispersion agree on the sign, and span 0.35 eV, or 9% of r²SCAN+rVV10's value. RPBE, without dispersion, has the same sign as r²SCAN+rVV10.", "zero_point_term_to_add_eV": {"r²SCAN+rVV10": -0.06}}], "notes": ["A separate search over sites and conformers found no product of this equation alone that lies more than 0.05 eV below this path's."], "states": {"about": "All of these are r²SCAN+rVV10's, unless a key names another method. An atom's number is its place in the cell, and a bonded neighbour is any atom within about 1.3 times the sum of the covalent radii, which at a saddle can be a mere contact. Energies count from the surface before the step, with any arriving gas far away. Bader's charges are left out where their basins were doubtful, and on a slab with covalent bonds between like atoms, where their signs can mislead. Löwdin's are on another scale, and are too positive by the electrons that their orbitals miss, as their mean shows. Atoms' moments are Hirshfeld's. A slab's gap and edges are those of the whole thin slab at its k-points, surface states and underside included, so they aren't the material's own. Those points omit Γ, so they can overstate even the slab's gap, and serve only to compare states. Where a molecule has no bound empty level, its LUMO is a state of its box. The dipole is the whole cell's, and is positive where its positive end is on top.", "in_order": [{"state": "the surface before the step", "is": "a minimum", "bonded_neighbours_Å": {"Si49": "Si41 2.34, Si48 2.34, Si52 2.40"}, "loewdin_charges_e": {"Si49": 0.04, "mean of all atoms": 0.04}, "moments_muB": {"cell": 1.0, "Si49": 0.6}, "gap_eV": {"r²SCAN+rVV10": 1.1, "HSE06-D3(BJ)": 1.44}, "band_edges_from_the_vacuum_eV": {"r²SCAN+rVV10": {"highest_filled": -6.46, "lowest_empty": -5.36}, "HSE06-D3(BJ)": {"highest_filled": -6.73, "lowest_empty": -5.3}}, "dipole_e_Å": -0.89}, {"state": "the arriving gas", "is": "a molecule of F₂", "lengths_Å": {"F80–F81": 1.4}, "bonded_neighbours_Å": {"F80": "F81 1.40", "F81": "F80 1.40"}, "loewdin_charges_e": {"F80": 0.02, "F81": 0.02, "mean of all atoms": 0.02}, "homo_lumo_gap_eV": {"r²SCAN+rVV10": 4.73, "HSE06-D3(BJ)": 7.19}}, {"state": "the path's start", "is": "no minimum, but the point from which DFT's free relaxation began, as the potential's search placed it", "energy_eV": -0.06, "lengths_Å": {"Si49–F80": 3.74, "F80–F81": 1.41}}, {"state": "the path's end", "is": "a minimum", "energy_eV": -7.78, "lengths_Å": {"Si49–F80": 1.59, "F80–F81": 2.5}, "bonded_neighbours_Å": {"Si49": "F80 1.59, F81 1.60, Si41 2.39, Si52 2.40", "F80": "Si49 1.59", "F81": "Si49 1.60"}, "loewdin_charges_e": {"Si49": 1.18, "F80": -0.45, "F81": -0.46, "mean of all atoms": 0.05}, "moments_muB": {"cell": 1.0, "Si48": 0.47}, "gap_eV": {"r²SCAN+rVV10": 0.73, "HSE06-D3(BJ)": 1.06}, "dipole_e_Å": -1.04, "other_bonds_since_the_reactants": "Si49–F81 formed, and Si48–Si49 parted"}, {"state": "the surface after the step", "is": "a minimum", "lengths_Å": {"Si49–F80": 1.6}, "bonded_neighbours_Å": {"Si49": "F80 1.60, Si48 2.35, Si41 2.35, Si52 2.42", "F80": "Si49 1.60"}, "loewdin_charges_e": {"Si49": 0.69, "F80": -0.46, "mean of all atoms": 0.04}, "gap_eV": {"r²SCAN+rVV10": 1.42, "HSE06-D3(BJ)": 1.88}, "band_edges_from_the_vacuum_eV": {"r²SCAN+rVV10": {"highest_filled": -6.74, "lowest_empty": -5.32}, "HSE06-D3(BJ)": {"highest_filled": -7.12, "lowest_empty": -5.24}}, "dipole_e_Å": -1.01}, {"state": "the leaving gas", "is": "an atom of F", "bonded_neighbours_Å": {"F81": "none"}, "loewdin_charges_e": {"F81": 0.0, "mean of all atoms": 0.0}, "moments_muB": {"molecule": 1.0, "F81": 1.0}}]}, "structures": {"about": "Positions in Å of the reacting groups and the atoms that hold them, with the vacuum along +z. The minima and saddles are r²SCAN+rVV10's. The slab is periodic in its plane, so two bonded atoms may be printed a cell apart.", "the path's start": "Si41 4.13 6.74 13.74; Si48 1.41 4.02 13.74; Si49 3.24 4.91 14.90; Si52 4.94 3.22 14.93; F80 3.65 4.50 18.59; F81 4.00 4.14 19.91", "the path's end": "Si41 4.13 6.71 13.80; Si48 1.33 3.97 13.61; Si49 3.80 5.08 15.51; Si52 5.04 3.10 14.98; F80 2.37 4.98 16.22; F81 4.75 5.60 16.69"}, "notes_on_the_results": {"doubts": ["By the path's end, Si49–F81 formed, and Si48–Si49 parted too. The equation doesn't show that, and the energies include it.", "A lower electronic state turned up at the path's end, and was relaxed there. The path itself was followed in a higher one."]}, "run_times": ["r²SCAN+rVV10 relaxation, with the learned potential PET-MAD choosing the steps, 6 runs (79 to 81 atoms): 163 to 403 s each on 16 vCPUs (AMD EPYC, Intel Xeon, Intel Xeon Platinum 8488C).", "r²SCAN+rVV10 single point, with a search for lower electronic states, 10 runs (79 to 81 atoms): 107 to 349 s each on 16 vCPUs (AMD EPYC, AMD EPYC 9755, Intel Xeon).", "search for the step's paths with the learned potential PET-MAD and D3(BJ) (81 atoms): 394 s on 16 vCPUs (AMD EPYC).", "starts for a second search with the learned potential PET-MAD and D3(BJ) (81 atoms): 150 s on 8 vCPUs (Intel Xeon).", "searches for saddles and their ends with a learned potential, and not DFT (81 atoms): 163 s on one shared H100.", "r²SCAN+rVV10 relaxation of a molecule in the DFT code, with the learned potential PET-MAD choosing the steps, 2 runs (1 to 2 atoms): 16 to 19 s each on 8 vCPUs (AMD EPYC).", "r²SCAN+rVV10 single point of a molecule in the DFT code, with a search for lower electronic states, 2 runs (1 to 2 atoms): 18 to 22 s each on 8 vCPUs (AMD EPYC).", "r²SCAN+rVV10 search for saddles and their ends in the DFT code, with the learned potential PET-MAD choosing the steps, 2 runs (81 atoms): 517 to 595 s each on 16 vCPUs (AMD EPYC).", "search for the lowest product with the learned potential PET-MAD and D3(BJ) (81 atoms): 91 s on 16 vCPUs (AMD EPYC).", "first guesses at the step's saddles with the learned potential PET-MAD and D3(BJ) (81 atoms): 263 s on 16 vCPUs (AMD EPYC).", "relaxations with a learned potential, and not DFT (80 atoms): 16 s on one shared H100.", "checks of the proposed structures with the learned potential PET-MAD and D3(BJ) (81 atoms): 17 s on 8 vCPUs (AMD EPYC).", "rev-vdW-DF2 single point of a molecule in the DFT code, with a search for lower electronic states, 2 runs (1 to 2 atoms): 8 to 17 s each on 8 vCPUs (AMD EPYC).", "RPBE single point of a molecule in the DFT code, with a search for lower electronic states, 2 runs (1 to 2 atoms): 5 to 8 s each on 8 vCPUs (AMD EPYC).", "HSE06-D3(BJ) single point of a molecule in the DFT code, with a search for lower electronic states, 2 runs (1 to 2 atoms): 10 to 14 s each on 8 vCPUs (AMD EPYC).", "rev-vdW-DF2 single point, with a search for lower electronic states (79 atoms): 54 s on 16 vCPUs (AMD EPYC).", "RPBE single point, with a search for lower electronic states (79 atoms): 59 s on 16 vCPUs (AMD EPYC).", "HSE06-D3(BJ) single point, with a search for lower electronic states (79 atoms): 21 s on one H200.", "rev-vdW-DF2 single points on 2 structures in the DFT code, with a search for lower electronic states (81 atoms): 115 s on 16 vCPUs (AMD EPYC).", "RPBE single points on 2 structures in the DFT code, with a search for lower electronic states (81 atoms): 153 s on 16 vCPUs (Intel Xeon).", "HSE06-D3(BJ) single points on 2 structures in the DFT code, with a search for lower electronic states (81 atoms): 1,001 s on 16 vCPUs (Intel Xeon).", "r²SCAN+rVV10 force constants by finite differences in the DFT code, 3 runs (79 to 81 atoms): 327 to 734 s each on 16 vCPUs (AMD EPYC, Intel Xeon).", "r²SCAN+rVV10 force constants by finite differences in the DFT code, 2 runs (1 to 2 atoms): 20 to 24 s each on 8 vCPUs (AMD EPYC).", "single points of a molecule or a capped cluster in HSE06-D3(BJ), ωB97M-V, r²SCAN+rVV10, in a triple-zeta basis, in the DFT code, 5 runs (1 to 26 atoms): 3 to 90 s each on 8 vCPUs (AMD EPYC, AMD EPYC 9755, Intel Xeon).", "CCSD(T) of a molecule or a capped cluster in a triple-zeta basis, with MP2 in a quadruple-zeta one, in the DFT code, 3 runs (24 to 26 atoms): 250 to 957 s each on 32 vCPUs (AMD EPYC 9755, Intel Xeon).", "CCSD(T) of a molecule or a capped cluster in a triple-zeta basis, with MP2 in a quadruple-zeta one, in the DFT code, 2 runs (1 to 2 atoms): 5 to 6 s each on 8 vCPUs (AMD EPYC)."]}